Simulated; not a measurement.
{"formula": "ErNiB4", "space_group": "Pbam", "property": "orbital make-up of the electronic states", "method": {"name": "r²SCAN, with Löwdin's projections of the states", "program": "our DFT code", "known_error": "In our tests on 61 crystals, our DFT code and VASP agreed within 0.05 eV on a centre and 1 point on a share nine times in ten, but another choice of orbitals often changes a share by 10 to 60% of itself, and typically moves a centre by 0.1 eV, or by 0.3 for an early metal's d and 0.7 for a metal's p."}, "notes": ["Our DFT code projects the states on free atoms' orbitals, made orthogonal by Löwdin's method, and our own script averages over energy, so counts and shares are approximate.", "A shell's centre is the mean energy of the middle 80% of its filled states, over all its element's atoms, and its marks are the means around their 10% and 90% points. Its count includes its share of the bonds, so a formally empty shell has one too.", "Energies are from the Fermi level, and states are counted down to −12 eV, or −17 for Er 5d and B 2p. A shell may have gaps between its marks, so its centre is a mean and needn't be a level. Weight in a distant band can pull a mark far out, and the centre too.", "Densities of states are of both spins, and are converged to about 5%, except beside narrow peaks and in dips. Those at the Fermi level are averaged over about 0.1 eV, so beside a steep edge they take in its tail.", "The rest of the states lies in shells that aren't named, such as most elements' outer s, or in no orbital, as between the atoms. Most metals' empty p shells aren't projected on, so their neighbours' counts and shares take in part of that weight.", "The d shell of Er is wide enough to take in part of the neighbours' states, so its weight in the filled states and at the Fermi level can be too high.", "The remaining notes are on the crystal's structure and ground state.", "A real form can lie above another if it is made at high pressure or temperature. DFT can also misrank two forms, as r²SCAN puts rutile above anatase, and hcp Co above bcc.", "Er is calculated as trivalent, with its 4f electrons held in the core, so their moment and levels are left out. Its PAW file is pslibrary's, regenerated with an added f projector that was set by agreement with VASP."], "structure": {"cell": {"a": 5.868, "b": 11.383, "c": 3.379}, "sites": [["Er", "4g", 0.1271, 0.1502, 0], ["Ni", "4g", 0.1335, 0.4117, 0], ["B", "4h", 0.0217, 0.6911, 0.5], ["B", "4h", 0.1133, 0.5471, 0.5], ["B", "4h", 0.1377, 0.9669, 0.5], ["B", "4h", 0.2153, 0.815, 0.5]], "relaxed_in": "r²SCAN", "starting_structure": "a calculated one from the Materials Project"}, "values": {"filled_shells": {"Er 5d": {"electrons_per_atom": 2.1, "centre_eV": -4.52, "lower_mark_eV": -10.1, "upper_mark_eV": -1.0}, "Ni 3d": {"electrons_per_atom": 8.6, "centre_eV": -2.87, "lower_mark_eV": -4.9, "upper_mark_eV": -1.1}, "B 2p": {"electrons_per_atom": 2.5, "centre_eV": -4.74, "lower_mark_eV": -9.7, "upper_mark_eV": -1.6}}, "states_at_the_fermi_level_per_eV_per_atom": 0.28, "mean_states_per_eV_per_atom_in_ranges_from_the_fermi_level": {"−1.5 to 0 eV": 0.28, "−0.3 to 0 eV": 0.27, "0 to 0.3 eV": 0.33, "0 to 1.5 eV": 0.24}, "shares_at_the_fermi_level_percent": {"Ni 3d": 40, "B 2p": 36, "Er 5d": 18, "the rest": 5}, "states_at_the_fermi_level_per_eV_per_atom_of_its_element": {"Er 5d": 0.31, "Ni 3d": 0.68, "B 2p": 0.16}}, "ground_state": {"method": "r²SCAN", "program": "our DFT code", "energy_above_hull_meV_per_atom": 37, "magnetic_order_without_4f_moments": "none"}, "notes_on_the_results": {"notes": ["Within 1.5 eV of the Fermi level the density of states, per eV and atom and averaged over about 0.1 eV, is highest (0.40) at −0.90 eV. It stays above half of that from −1.13 to +0.78 eV. Within 1.5 eV of the Fermi level it is lowest (0.11) at +1.30 eV.", "The remaining notes are on the crystal's structure and ground state.", "The crystal lies 37 meV per atom above another structure of this formula, a measured one (COD 1511732) in space group I4/mmm."]}, "run_times": {"this_property": ["Our DFT code, r²SCAN single point with density of states (24 atoms, 198 k-points, 1,254-point k-mesh for the density of states): 56 s on 16 vCPUs (AMD EPYC)."]}}